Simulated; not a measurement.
{"material": "amorphous SiO₂/largely crystalline HfO₂ with an oxide layer of Sc", "family": "dipole layers between amorphous silica and largely crystalline hafnia", "design": {"dopant": "Sc", "codopant": null, "share": 50}, "added_cations_1e14_per_cm2": {"Sc": 7.26}, "method": "Learned potentials made this structure. NEP89 quenched the two films, and PET-MAD relaxed them, and then, with every mass set to 25 u, melted the middle of the stack at 5000 K, held it at 3200 K for 4.5 ps, cooled it to 1400 K in 9 ps and then to 100 K, and relaxed it. r²SCAN at 500 eV (PAW, Γ point, dipole correction) then relaxed it for up to 12 steps, towards 0.12 eV/Å. Atoms tagged 0 stayed where the potentials put them, and those tagged 2 moved as one body. The undoped stacks' and crystalline oxides' values were calculated beforehand in the DFT code, with the same PAW files. A threshold shift is the vacuum step of a blank, which is the same stack with a layer of HfO₂, less this stack's.", "check_against_measurements": "This method missed its check: for six elements, differences between mean shifts were 0.32 V off, where 0.25 was allowed and predicting no change gives 0.44. That supports a large change's direction, and not its size. The other quantities are unchecked. Measured with Sc alone, in other stacks: −0.05 V for a whole film of its oxide, with fixed charge taken out (Adachi et al., ECS Transactions 11(4), 157, 2007).", "limits": "There is no silicon channel, gate metal or fixed charge, and the layer was put at the interface by hand. The potentials have no explicit long-range electrostatics. PET-MAD's energies favour large dipoles more than r²SCAN's do, so it probably exaggerates differences between layers. The slab's free faces can set its gap. The melt's height is fixed by an assumed volume for each oxide, which the added thickness mostly repeats.", "note": "This is one small glass. Its step scatters from glass to glass by 0.6 to 1.2 V, depending on the layer, so only the mean of many is a prediction. A state's shares are as the DFT code divides it among the atoms, and another division would give other shares.", "zero_of_the_shifts": "The blank only adds HfO₂ to HfO₂, which should shift nothing, yet its vacuum step lies 0.26 ± 0.05 V from that of the stack with no layer, for an unknown cause. So the zero of these shifts is unsure by about that much, and those from the blank were mostly more negative than the measured ones. This layer's mean shift is negative from the blank and positive from the stack with no layer, so the calculation doesn't show which way it moves a threshold.", "threshold_shift_of_all_cells_V": {"mean": -0.062, "standard_error": 0.065, "cells": 127, "mean_from_the_stack_with_no_layer": 0.209}, "r2SCAN": {"vacuum_step_hafnia_less_silica_eV": -2.681, "slab_gap_eV": 3.748, "highest_filled_state_shares": {"Si": 0.04, "O": 0.95, "Hf": 0.0, "Sc": 0.01}, "lowest_empty_state_shares": {"Si": 0.0, "O": 0.4, "Hf": 0.58, "Sc": 0.01}, "threshold_shift_V": 1.202, "largest_force_left_eV_per_angstrom": 0.079, "dopants": {"Sc": {"effective_coordination_number": 4.72, "oxygen_bond_angstrom": 2.068, "share_of_its_oxygens_on_Si": 0.61, "share_of_its_oxygens_on_Hf": 0.48}}, "Si_O_Si_bridges": 37, "oxygens_on_one_Si": 22, "O_O_bonds": 0}, "structure_from_the_learned_potentials": {"cell_angstrom": [10.5, 10.5, 29.0], "elements": "Si O Si O O O O O O Si O O Si O O O Si O O O Si O O O Si O O O O O Si O Si Si Si Si Si Si O O O O O Si Si O O O Si O O Si O Si Si O O Si O Si O O O O Si O O O O O Si O O Hf O O O O O O O O Hf Hf O Hf O O Hf O O O O O O O O O Hf Hf Hf Hf Hf Hf Hf O Hf O O O O O Hf Hf Hf Hf O O O Hf O O O Hf O O O Hf O O O O O Hf Hf O O O O Hf O Hf O O O O O O Sc O Sc O Sc O Sc Sc O O O O O Sc Sc Sc", "tags": "00101001100001000111111100000101000011100011011011010110011001000110111021122122111211212121211222121211122111121121221122221122221212211212122111111111111111111111", "positions_angstrom": [[4.132, 8.754, 6.072], [2.688, 8.373, 5.37], [2.009, 3.847, 12.859], [7.721, 10.191, 6.433], [3.688, 6.655, 14.501], [3.812, 10.216, 6.679], [1.936, 1.716, 6.19], [3.717, 3.131, 10.232], [1.119, 7.672, 13.06], [5.612, 3.394, 6.783], [0.353, 2.418, 8.28], [10.269, 0.332, 6.786], [8.254, 7.881, 8.607], [9.166, 2.893, 10.451], [8.756, 3.938, 8.042], [3.432, 5.638, 8.49], [9.342, 2.672, 8.873], [1.005, 5.085, 12.503], [9.684, 7.019, 11.837], [5.201, 1.313, 9.946], [4.502, 8.234, 11.322], [6.303, 3.625, 10.972], [8.574, 1.324, 16.424], [1.468, 6.587, 10.359], [0.407, 1.832, 6.741], [3.043, 1.366, 8.459], [9.001, 9.326, 8.59], [4.945, 4.82, 6.36], [0.233, 7.231, 5.691], [1.421, 2.54, 12.043], [9.237, 6.753, 6.13], [3.678, 7.839, 9.947], [8.638, 3.799, 6.415], [2.546, 6.866, 9.115], [3.883, 5.871, 6.935], [1.753, 7.31, 6.217], [0.737, 6.557, 11.856], [5.614, 9.843, 15.542], [2.708, 0.606, 10.997], [9.83, 2.774, 5.914], [2.514, 5.866, 6.04], [5.71, 3.415, 8.388], [8.164, 3.962, 15.012], [1.773, 1.751, 14.901], [7.04, 8.724, 6.214], [5.637, 9.438, 11.355], [3.535, 4.322, 12.731], [8.46, 1.379, 8.395], [5.338, 2.978, 9.891], [9.619, 9.625, 14.966], [4.424, 7.41, 6.96], [7.618, 5.393, 14.52], [5.634, 8.903, 5.409], [6.669, 10.061, 12.486], [9.806, 0.333, 16.001], [9.16, 6.843, 7.753], [8.917, 5.226, 5.702], [3.559, 1.505, 9.962], [3.486, 8.667, 12.501], [3.354, 1.25, 6.891], [6.888, 8.104, 7.735], [7.775, 7.246, 9.96], [7.098, 3.296, 6.118], [4.581, 2.198, 6.379], [8.854, 0.055, 7.545], [2.212, 0.685, 13.718], [5.386, 6.933, 11.872], [1.863, 7.658, 7.837], [7.28, 1.025, 12.218], [6.089, 5.727, 15.096], [1.606, 0.916, 12.159], [8.114, 7.74, 5.467], [9.237, 1.477, 23.576], [6.994, 1.546, 17.852], [2.918, 3.257, 18.115], [6.428, 1.475, 23.626], [9.238, 4.979, 23.574], [8.215, 8.342, 19.979], [1.498, 3.226, 21.814], [3.994, 8.476, 23.577], [5.438, 4.932, 19.817], [2.955, 1.482, 19.974], [2.69, 8.327, 14.248], [0.032, 10.224, 23.203], [4.131, 9.098, 15.537], [4.358, 3.162, 19.455], [3.988, 1.482, 23.572], [8.154, 5.014, 19.999], [7.866, 1.476, 22.103], [5.419, 1.244, 19.276], [4.029, 6.725, 21.617], [1.36, 8.125, 15.933], [9.244, 8.478, 23.577], [8.333, 3.422, 17.897], [8.675, 6.586, 14.795], [3.985, 4.979, 23.578], [6.427, 4.975, 23.627], [4.023, 3.233, 21.617], [6.932, 4.913, 18.428], [5.282, 6.726, 23.203], [7.082, 8.268, 18.213], [2.617, 4.977, 22.101], [9.6, 3.104, 19.526], [9.699, 6.717, 19.545], [4.217, 6.662, 19.486], [6.748, 3.226, 21.813], [0.035, 6.726, 23.198], [5.799, 0.606, 16.513], [7.884, 10.102, 18.166], [8.13, 1.564, 19.834], [0.225, 1.331, 19.693], [9.274, 3.225, 21.619], [1.756, 8.426, 17.953], [1.792, 1.503, 18.185], [7.865, 4.976, 22.103], [4.181, 10.183, 19.581], [9.277, 10.225, 21.619], [1.179, 4.977, 23.624], [8.438, 6.678, 17.893], [9.468, 10.246, 19.476], [1.178, 1.475, 23.63], [6.434, 8.478, 23.628], [6.752, 10.225, 21.811], [5.278, 3.226, 23.201], [5.804, 6.528, 17.907], [5.445, 8.612, 19.325], [6.753, 6.728, 21.816], [5.285, 10.224, 23.201], [1.502, 10.227, 21.815], [4.028, 10.223, 21.62], [0.208, 8.646, 19.421], [9.278, 6.728, 21.617], [5.818, 3.298, 17.923], [2.621, 8.477, 22.103], [2.614, 1.477, 22.104], [2.822, 10.163, 18.121], [2.882, 5.147, 19.861], [1.504, 6.728, 21.809], [0.143, 4.863, 19.661], [0.028, 3.225, 23.203], [0.135, 1.579, 15.196], [7.87, 8.476, 22.104], [1.185, 8.475, 23.626], [2.917, 8.346, 19.95], [0.38, 2.98, 17.852], [1.869, 3.294, 14.412], [0.269, 4.946, 16.225], [0.132, 10.445, 17.405], [7.628, 6.997, 11.795], [0.317, 10.463, 12.123], [1.467, 4.783, 18.109], [7.875, 8.92, 12.546], [4.953, 5.524, 13.229], [7.259, 5.213, 12.911], [4.85, 7.085, 16.139], [9.863, 8.994, 13.025], [2.459, 1.419, 16.27], [6.014, 10.066, 13.999], [0.616, 6.707, 18.032], [3.294, 7.027, 17.669], [6.398, 8.552, 16.265], [7.831, 2.871, 11.852], [10.2, 6.76, 16.089], [9.597, 3.283, 16.163]]}, "structure_after_r2SCAN": {"cell_angstrom": [10.5, 10.5, 29.0], "elements": "Si O Si O O O O O O Si O O Si O O O Si O O O Si O O O Si O O O O O Si O Si Si Si Si Si Si O O O O O Si Si O O O Si O O Si O Si Si O O Si O Si O O O O Si O O O O O Si O O Hf O O O O O O O O Hf Hf O Hf O O Hf O O O O O O O O O Hf Hf Hf Hf Hf Hf Hf O Hf O O O O O Hf Hf Hf Hf O O O Hf O O O Hf O O O Hf O O O O O Hf Hf O O O O Hf O Hf O O O O O O Sc O Sc O Sc O Sc Sc O O O O O Sc Sc Sc", "tags": "00101001100001000111111100000101000011100011011011010110011001000110111021122122111211212121211222121211122111121121221122221122221212211212122111111111111111111111", "positions_angstrom": [[4.132, 8.754, 6.072], [2.688, 8.373, 5.37], [2.052, 3.544, 12.677], [7.721, 10.191, 6.433], [3.994, 6.224, 14.206], [3.812, 10.216, 6.679], [1.936, 1.716, 6.19], [3.736, 2.999, 10.219], [1.268, 7.324, 12.991], [5.612, 3.394, 6.783], [0.353, 2.418, 8.28], [10.269, 0.332, 6.786], [8.254, 7.881, 8.607], [9.152, 2.892, 10.453], [8.756, 3.938, 8.042], [3.432, 5.638, 8.49], [9.342, 2.672, 8.873], [1.019, 4.774, 12.362], [9.775, 6.83, 11.758], [5.304, 1.255, 9.868], [4.64, 8.082, 11.223], [6.174, 3.55, 11.106], [8.786, 0.898, 16.04], [1.521, 6.445, 10.325], [0.407, 1.832, 6.741], [3.043, 1.366, 8.459], [9.001, 9.326, 8.59], [4.945, 4.82, 6.36], [0.233, 7.231, 5.691], [1.482, 2.249, 11.844], [9.237, 6.753, 6.13], [3.717, 7.794, 9.902], [8.638, 3.799, 6.415], [2.546, 6.866, 9.115], [3.883, 5.871, 6.935], [1.753, 7.31, 6.217], [0.798, 6.281, 11.783], [5.83, 9.392, 15.367], [2.878, 0.337, 10.831], [9.83, 2.774, 5.914], [2.514, 5.866, 6.04], [5.71, 3.415, 8.388], [8.515, 3.45, 14.363], [1.998, 1.37, 14.628], [7.04, 8.724, 6.214], [5.792, 9.266, 11.246], [3.567, 4.038, 12.582], [8.46, 1.379, 8.395], [5.352, 2.923, 9.878], [9.872, 9.109, 14.823], [4.424, 7.41, 6.96], [7.898, 4.948, 14.184], [5.634, 8.903, 5.409], [6.814, 9.921, 12.367], [10.045, -0.097, 15.742], [9.16, 6.843, 7.753], [8.917, 5.226, 5.702], [3.664, 1.382, 9.904], [3.649, 8.5, 12.417], [3.354, 1.25, 6.891], [6.888, 8.104, 7.735], [7.782, 7.206, 9.933], [7.098, 3.296, 6.118], [4.581, 2.198, 6.379], [8.854, 0.055, 7.545], [2.45, 0.399, 13.419], [5.492, 6.729, 11.724], [1.863, 7.658, 7.837], [7.355, 0.912, 12.142], [6.363, 5.137, 14.779], [1.74, 0.631, 11.937], [8.114, 7.74, 5.467], [9.725, 0.991, 23.196], [7.36, 1.093, 17.57], [3.285, 2.796, 17.748], [6.916, 0.988, 23.246], [9.726, 4.493, 23.193], [8.649, 7.858, 19.598], [1.986, 2.74, 21.434], [4.481, 7.989, 23.197], [5.91, 4.465, 19.486], [3.386, 1.027, 19.607], [2.944, 7.854, 14.087], [0.52, 9.738, 22.822], [4.39, 8.591, 15.395], [4.735, 2.737, 19.094], [4.476, 0.996, 23.192], [8.617, 4.544, 19.607], [8.353, 0.99, 21.723], [5.857, 0.833, 19.061], [4.517, 6.239, 21.237], [1.649, 7.74, 15.736], [9.732, 7.992, 23.196], [8.718, 2.997, 17.483], [8.886, 6.141, 14.601], [4.473, 4.493, 23.197], [6.915, 4.489, 23.247], [4.511, 2.747, 21.237], [7.337, 4.446, 18.069], [5.77, 6.24, 22.822], [7.497, 7.824, 17.829], [3.105, 4.491, 21.721], [10.022, 2.664, 19.118], [10.133, 6.248, 19.173], [4.68, 6.171, 19.124], [7.236, 2.74, 21.433], [0.523, 6.24, 22.818], [6.001, 0.037, 16.48], [8.296, 9.643, 17.81], [8.565, 1.105, 19.439], [0.649, 0.914, 19.377], [9.762, 2.739, 21.239], [2.228, 7.897, 17.682], [2.163, 1.046, 17.846], [8.353, 4.49, 21.722], [4.63, 9.76, 19.185], [9.765, 9.738, 21.238], [1.666, 4.491, 23.244], [8.89, 6.266, 17.504], [9.909, 9.796, 19.086], [1.666, 0.989, 23.25], [6.922, 7.992, 23.248], [7.239, 9.739, 21.43], [5.766, 2.74, 22.82], [6.243, 6.065, 17.561], [5.87, 8.163, 18.944], [7.241, 6.241, 21.436], [5.773, 9.738, 22.821], [1.989, 9.74, 21.434], [4.516, 9.737, 21.24], [0.644, 8.187, 19.063], [9.766, 6.242, 21.236], [6.194, 2.842, 17.579], [3.108, 7.991, 21.723], [3.102, 0.991, 21.723], [3.168, 9.708, 17.812], [3.38, 4.625, 19.516], [1.992, 6.242, 21.428], [0.6, 4.373, 19.271], [0.516, 2.739, 22.823], [0.379, 1.092, 14.897], [8.358, 7.99, 21.724], [1.673, 7.989, 23.246], [3.386, 7.845, 19.584], [0.74, 2.51, 17.415], [1.928, 2.946, 14.232], [0.473, 4.567, 15.921], [0.393, 10.123, 17.138], [7.714, 6.882, 11.728], [0.456, 10.182, 11.909], [1.828, 4.306, 17.645], [8.036, 8.802, 12.452], [5.19, 5.036, 12.786], [7.53, 4.98, 12.584], [5.215, 6.564, 15.788], [10.042, 8.72, 12.826], [2.763, 0.977, 15.933], [6.126, 9.851, 13.864], [1.055, 6.222, 17.717], [3.704, 6.448, 17.324], [6.732, 8.091, 15.901], [7.888, 2.802, 11.896], [10.448, 6.41, 15.819], [9.917, 2.866, 15.72]]}, "run_times": ["melt and quench of 2 cells with the learned potential PET-MAD, 64 runs (164 atoms): 3,988 to 5,623 s each on 4 vCPUs (AMD EPYC).", "r²SCAN relaxation, 127 runs (164 atoms): 100 to 1,087 s each on 16 vCPUs (AMD EPYC, Intel Xeon).", "HSE06 single point, 4 runs (164 atoms): 388 to 533 s each on 16 vCPUs (AMD EPYC)."]}